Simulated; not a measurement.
{"formula": "RbUSbO6", "space_group": "Imma", "property": "relaxed structure and formation energy", "method": {"name": "r²SCAN", "program": "dft", "known_error": "On compounds of Pa to Cm in our tests, with or without rVV10, it missed over 50 measured formation enthalpies by 0.07 to 0.08 eV per atom and 147 volumes by 2.2% on average. Its competing phases and elements may have used any of our builds. Put on one zero, their energies agreed within 0.13 meV per atom in nine of ten, but about one magnetic run in fifty ended in another state."}, "notes": ["A learned potential took the relaxation's first steps, and DFT finished it. No distortion of lower symmetry was looked for, except any that an order of spins or orbitals brings, so the crystal may be unstable against one.", "The values with spin–orbit coupling rest on a further run, with no atom moved. All the others leave it out. With Pa to Cm we haven't tested the coupling's effect on the formation energy against measurement, and it can differ much between functionals and between programs.", "The hull is built from a list of measured and predicted phases of these elements, in the same method. Most of those were relaxed by a learned potential and then loosely by DFT, which in a few left the potential's cell as it was.", "In our tests the cohesive energies of Th to Cm missed by up to 1 eV per atom.", "A label such as O1 counts that element's sites, in the structure's order.", "The formation energy is relative to bcc Rb, α-U, rhombohedral Sb and O₂ molecules.", "Our list of phases has no other structure of this formula, so none was compared.", "Uranium has no stable isotope, so this crystal is radioactive.", "Where empty 5f levels set the gap, that in r²SCAN can be far narrower than a hybrid functional's, and we haven't tested it against measurement.", "With spin–orbit coupling a gap in r²SCAN is usually too narrow, so it needn't be nearer the real one than the gap without."], "structure": {"cell": {"a": 7.314, "b": 7.882, "c": 10.749}, "sites": [["Rb", "4e", 0, 0.25, 0.5946], ["U", "4a", 0, 0, 0], ["Sb", "4c", 0.25, 0.25, 0.25], ["O", "4e", 0, 0.25, 0.3149], ["O", "4e", 0, 0.25, 0.9299], ["O", "16j", 0.1982, 0.0705, 0.1248]], "relaxed_in": "r²SCAN", "before_relaxation": {"source": "a calculated one from the Alexandria database", "space_group": "Imma", "cell": {"a": 7.398, "b": 7.938, "c": 10.87}, "sites": [["Rb", "4e", 0, 0.25, 0.5991], ["U", "4a", 0, 0, 0], ["Sb", "4c", 0.25, 0.25, 0.25], ["O", "4e", 0, 0.25, 0.3181], ["O", "4e", 0, 0.25, 0.9317], ["O", "16j", 0.1967, 0.0692, 0.1249]]}}, "values": {"formation_energy_eV_per_atom": -2.457, "energy_above_hull_meV_per_atom": 0, "cohesive_energy_eV_per_atom": 5.32, "band_gap_eV": 1.92, "gap_is_direct": true, "least_direct_gap_eV": 1.92, "density_g_per_cm3": 5.8, "volume_Å3_per_atom": 17.21, "magnetic_order": "none", "formation_energy_with_spin_orbit_eV_per_atom": -2.483, "band_gap_with_spin_orbit_eV": 1.69, "least_direct_gap_with_spin_orbit_eV": 1.71, "dimensions_of_bonding": 3, "is_polar": false, "nearest_neighbours_Å": {"Sb–O": 1.96, "U–O": 2.05, "Rb–O": 3.01}, "neighbours": {"Rb": "12 O (1 at 3.01 and 11 at 3.37 to 3.67 Å) [2 more O at 4.06 Å]", "U": "6 O (4 at 2.05 and 2 at 2.11 Å) [UO₆ octahedron]", "Sb": "6 O (2 at 1.96 and 4 at 1.99 Å) [SbO₆ octahedron, angles 86 to 94°]", "O1": "2 Sb at 1.96 Å (138° apart) and 1 Rb at 3.01 Å", "O2": "2 U at 2.11 Å (138° apart) and 3 Rb (1 at 3.60 and 2 at 3.67 Å)", "O3": "1 Sb at 1.99 Å, 1 U at 2.05 Å and 2 Rb at 3.37 and 3.53 Å"}, "shortest_distances_of_other_pairs_Å": {"Sb–Sb": 3.66, "U–Sb": 3.8, "U–U": 3.94}, "lowest_mixture_of_other_formulas": [{"formula": "Rb2Sb4O11", "space_group": "C2/m", "share_of_atoms": 0.472, "formation_energy_eV_per_atom": -1.681, "structure_is_from": "the Materials Project"}, {"formula": "Rb2U2O7", "space_group": "Imma", "share_of_atoms": 0.306, "formation_energy_eV_per_atom": -3.064, "structure_is_by_analogy": true}, {"formula": "UO3", "space_group": "I4/mmm", "share_of_atoms": 0.222, "formation_energy_eV_per_atom": -3.24, "structure_is_from": "our own calculations"}], "energy_above_that_mixture_meV_per_atom": -7}, "notes_on_the_results": {"notes": ["Through its 6 O, U shares corners with 2 U (U–O–U 138°) and 4 Sb. Through its 6 O, Sb shares corners with 4 U and 2 Sb (Sb–O–Sb 138°). That count leaves out Rb.", "The Rb₂U₂O₇ in the mixture lies 12 meV per atom below a measured form, which is in space group P2_1/c (COD 1529012).", "The relaxed crystal is itself among the listed phases, one from Alexandria.", "No moments survive from a start with parallel spins.", "The band gap is direct, at the zone-boundary point k = (0, 0, 1). The conduction bands are as low at Γ, to within 0.01 eV. Here k is in the reciprocal axes of the conventional cell."]}, "run_times": {"relaxation_and_ground_state": ["The learned potential PET-OMat, first guess at the structure, which DFT may not use (18 atoms): 7 s on 4 vCPUs (Intel Xeon).", "r²SCAN single point, 3 runs (18 atoms): from 9 s (3×3×3 k-mesh) to 46 s (5×5×5 k-mesh) on 4 vCPUs (Intel Xeon), summing to 96 s.", "r²SCAN relaxation (18 atoms, 45 k-points, 6 steps): 33 s on 16 vCPUs (Intel Xeon).", "r²SCAN single point with band energies (18 atoms, 45 k-points, bands at 55 k-points): 13 s on 16 vCPUs (Intel Xeon).", "r²SCAN single point with band energies (18 atoms, 45 k-points, bands at 8 k-points): 9 s on 4 vCPUs (Intel Xeon).", "r²SCAN+SOC single point with band energies, 2 runs (18 atoms, 3×3×3 k-mesh): 19 s (with a search for the band edges over many further k-points) and 32 s (bands at 10 k-points) on 16 vCPUs (Intel Xeon).", "Together these used 33 vCPU-minutes."]}}